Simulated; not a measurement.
{"formula": "BaSrVS4", "space_group": "P2_1/m", "property": "lattice thermal conductivity", "of": {"temperature_K": 600}, "method": {"name": "the phonons' Boltzmann equation with three-phonon, four-phonon and isotope scattering but none by spins, and wave-like tunnelling between branches, on forces from r²SCAN+rVV10", "program": "The DFT code, phono3py 4.13 and FourPhonon 1.3, with our own scripts for the force constants", "known_error": "Our test against measurement left out runs that failed such a check."}, "notes": ["Ba and Sr are ordered here on sites with like surroundings, over which a real sample may mix them at random. The conductivity is the ordered model's. Scattering by disorder is left out, so the disordered alloy's may be several times lower, above all where it mixes unlike masses.", "The forces are those of the ferromagnetic state that was calculated, at 0 K. Heat that the spins carry is left out, and so is their scattering of phonons. That scattering would lower the lattice's part, above all where the spins are disordered. In our test at 300 K, MnF₂, MnO and MnTe, and NiO and Fe₂O₃ with a U, came out at 0.7 to 1.4 times their measured conductivities, but Cr₂O₃ at 3.4 times.", "An element's sites are numbered in the order in which the structure lists them.", "Wavevectors q are in the reciprocal axes of the conventional cell.", "The remaining notes are on the crystal's structure and ground state.", "r²SCAN+rVV10 can choose the wrong magnetic order, or give one to a crystal that really has none."], "caution": "Some of these results are doubtful; see the notes after them.", "values": {"conductivity_W_per_m_K": null}, "structure": {"cell": {"a": 6.709, "b": 6.574, "c": 8.678, "beta": 108.63}, "sites": [["Ba", "2e", 0.213, 0.25, 0.4254], ["Sr", "2e", 0.2781, 0.25, 0.9527], ["V", "2e", 0.7135, 0.25, 0.8028], ["S", "2e", 0.8899, 0.25, 0.0634], ["S", "2e", 0.9149, 0.25, 0.6432], ["S", "4f", 0.5073, 0.0054, 0.2546]], "relaxed_in": "r²SCAN+rVV10", "starting_structure": "a calculated one from the Alexandria database"}, "ground_state": {"method": "r²SCAN+rVV10", "program": "dft", "energy_above_hull_meV_per_atom": 41, "magnetic_order": "ferromagnetic", "kind_of_order_is_decided_in_this_method": false}, "notes_on_the_results": {"notes": ["The conductivity isn't settled, since the fitted force constants miss the harmonic forces by 5.7%, where the limit is 5%. That is a failure of the fit, which in a magnet or a metal can come of the electrons changing their state as the atoms move.", "The fitted force constants miss the cubic forces by 27.7%, where the limit is 25%. That is a failure of the fit, which in a magnet or a metal can come of the electrons changing their state as the atoms move. Its phonons' widths are on average 18.9% of their frequencies, counting none as over 100%, where we trust this perturbation theory only up to 8%. Without four-phonon scattering, whose calculated rates are unsure once they are so high, the mean width would be 11.3%. The solution itself came to 0.43 W/(m K), as a mean over directions. That and the figures below may be far off, and count as no values. In our tests, crystals that were too anharmonic mostly came out at 0.4 to 0.9 times their measured conductivities, but CuI at 4 times. The force constants were fitted to the forces in 50 randomly displaced supercells, without the long-range forces of Born charges, for which the crystal's gap in r²SCAN+rVV10 is too narrow.", "By direction, the solution came to 0.39 W/(m K) along a, 0.45 along b and 0.46 along c, and its principal values are 0.38, 0.45 and 0.46. The lowest lies 2° from the normal to b and c.", "The heat capacity is 1.56 MJ/(m³ K). In displacements as large as classical thermal motion's, the cubic forces are 28% of the harmonic ones. The strongest bonds set that figure, which says little of a loosely held atom. Over all the modes, most of which carry little heat, the phonons' widths are on average 18.9% of their frequencies, and would be 11.3% without four-phonon scattering. Four-phonon collisions make 39% of the scattering of those that carry the heat.", "Half of the heat is carried by phonons below 41 cm⁻¹, and nine tenths below 423, in a spectrum that reaches 480 and whose widest gap runs from 250 to 335. Half is carried by free paths of over 1.7 nm, in modes that hold 1.1% of the heat capacity. Half is carried by phonons that are faster than 2.2 km/s, and half by those that live longer than 0.86 ps. These medians follow whichever modes still carry the heat, so more scattering can raise them.", "By frequency, in steps of 50 cm⁻¹ from zero, the shares of the heat are 55, 17, 6, 3, 2, 0, 2, 4, 5 and 5%. By branch, counted from the lowest at each wavevector, the first 6 carry 16, 27, 12, 5, 2 and 2%, and the other 36 together 37%.", "These are the 8 modes with the largest shares of the heat on this mesh of 567 wavevectors, each with its number of equivalent wavevectors, its frequency, speed and lifetime, and their joint share: branch 2 at q = (0, 0, 1/7), ×2, 16 cm⁻¹, 4.1 km/s, 11 ps, 6.3%; branch 2 at q = (1/9, 0, 0), ×2, 18 cm⁻¹, 3.5 km/s, 6.7 ps, 2.8%; branch 2 at q = (1/9, 1/9, 0), ×4, 23 cm⁻¹, 3.1 km/s, 4.5 ps, 2.6%; branch 2 at q = (2/9, 0, −1/7), ×2, 16 cm⁻¹, 3.7 km/s, 7.2 ps, 2.6%; branch 2 at q = (0, 1/9, 0), ×2, 14 cm⁻¹, 2.5 km/s, 11 ps, 2.3%; branch 1 at q = (1/9, 0, −1/7), ×2, 9 cm⁻¹, 3.7 km/s, 4.6 ps, 2.2%; branch 3 at q = (1/9, 0, 0), ×2, 20 cm⁻¹, 3.7 km/s, 4.1 ps, 2.0%; branch 3 at q = (0, 1/9, 1/7), ×4, 35 cm⁻¹, 4.1 km/s, 1.5 ps, 1.5%. The modes nearest Γ also stand for the longer waves that the mesh misses, so their shares, and those of the lowest frequencies, depend on the mesh. The four-phonon rates are sampled at random, so the lifetime and share of a mode that is scattered mostly that way can be far off.", "It would be 62% higher without four-phonon scattering, the same with one isotope of each element, and the same by relaxation times, which treat every collision as resisting the flow. Tunnelling between modes gives 50% of it, or 0.22 W/(m K), which is left out of the shares of the heat above. Our own correction for the longest sound waves, which phono3py's mesh samples poorly, gives 6% of the conductivity. In grains of 100 nm, whose walls scatter every phonon, it is 0.41 W/(m K), or 95% as much. That includes 0.22 W/(m K) of tunnelling, which was calculated again with the walls' scattering added to the modes' widths. Of the heat in those grains, tunnelling aside, half is carried below 48 cm⁻¹ and nine tenths below 429, and the lowest three branches carry 52%. With tunnelling, the conductivity within such a grain is 0.37 W/(m K) along a, 0.44 along b and 0.44 along c. Tunnelling isn't calculated again for the mean values without four-phonon scattering and with one isotope of each element, but is held at 0.22 W/(m K).", "By the fitted force constants, the lowest optical mode at Γ is 38 cm⁻¹, moving the atoms mostly along b, with 64% of its kinetic energy on S (55% on S1) and 34% on Sr; and the lowest mode of the waves that double the cell, at q = (1/2, 0, 0), is 20 cm⁻¹, moving the atoms mostly along b, with 67% of its kinetic energy on S (52% on S1 and 11% on S3), 15% on Ba and 14% on Sr. Under 40 cm⁻¹ the fit can be off by tens of cm⁻¹, and can hide a weak instability. A mode can be low because its atoms are heavy, so these shares needn't show which atom is held most loosely.", "At 600 K its phonons are strongly damped. Heat then also shifts their frequencies, which is left out, and can change the value by a third or more.", "A separate calculation of its harmonic spectrum, by frozen waves, found no imaginary mode at its own wavevectors.", "The remaining notes are on the crystal's structure and ground state.", "The magnetic order is undecided, since an order that lay near or below parallel spins in rougher runs has no final run on this structure.", "A distortion to a lower symmetry strains the crystal by up to 0.5% and shifts atoms by up to 0.03 Å, which is averaged out in the structure that is given.", "Calculated moments can open a gap as narrow as this crystal's in one that is really a metal, as r²SCAN's do in TaSe₂, though a real gap may also be wider."]}, "run_times": {"this_property": ["Drawing of randomly displaced supercells: 3 s on 4 vCPUs (Intel Xeon).", "r²SCAN+rVV10 single point, 54 runs (spin-polarised): from 2.1 min (84 atoms, 2×2×2 k-mesh) to 22 min (140 atoms, 16 k-points) on 16 vCPUs (AMD EPYC), summing to 8.9 h.", "phono3py and FourPhonon, phonon Boltzmann transport with three-phonon scattering and randomly sampled four-phonon processes, after a fit of force constants to given forces (14 atoms, 567 three-phonon q-points): 5.9 min on 16 vCPUs (AMD EPYC).", "Together these used 144 vCPU-hours."]}}